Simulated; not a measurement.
{"title": "Cl₂ breaking its Cl–Cl bond, on bare 4H-SiC(11-20)", "sort": "an etchant's dissociation", "process": "chemical etching, by neutral molecules or atoms in a vacuum, with no ions, light or solvent", "equation": "the surface + Cl₂(g) → 2 Cl (each on 1 Si)", "notation": "A star marks an atom that is bound to the rest of the solid, a dot a dangling bond, and (g) one molecule or atom in the gas.", "surface": "bare 4H-SiC(11-20).", "molecules": ["Cl₂, chlorine"], "series": [{"series": "A molecule breaks one of its bonds on a bare surface (the surface: bare 4H-SiC(11-20))", "what_changes": "the etchant", "here": "Cl₂"}, {"series": "A molecule breaks one of its bonds on a bare surface (the etchant: Cl₂)", "what_changes": "the surface and its site", "here": "bare 4H-SiC(11-20)"}], "method": {"slab": "The slab was cut from the bulk crystal, with 7 atomic layers and a bare, relaxed back. The lowest 3 are held. The best arrangements from annealing with the learned potential PET-MAD-S were at most 0.01 eV lower in DFT. For this record DFT relaxed all but the 48 held atoms of the slab's 112 (Si₅₆C₅₆), in a periodic cell of 10.65 by 10.07 Å at 90° (1.07 nm²) that is 27.5 Å high.", "dft": "Plane-wave PAW DFT, with a cutoff of 510 eV (around which the plane waves fade out), a 2×2 mesh of k-points shifted from Γ by 0.5 and 0.5 of a step, Gaussian smearing of 0.01 eV and a dipole correction. Each gas is one molecule in a box, at the same cutoff. Structures were converged on r²SCAN+rVV10's own forces, to 0.03 eV/Å unless a doubt says otherwise, by our optimiser, in which a learned potential only chooses the next point. Each energy is then a single point with a search for lower electronic states, magnetic ones included. The values in HSE06-D3(BJ), rev-vdW-DF2 and RPBE are such single points on r²SCAN+rVV10's structures, and not those methods' own minima or saddles. RPBE has no dispersion term, so can put a state that dispersion binds, as it does a large adsorbed molecule, far too high.", "search": "Paths were searched with the potential PET-MAD (PET-MAD-S 1.6, learned from r²SCAN without spin), with D3(BJ) added. From 6 choices of reacting atoms it relaxed 80 poses with the bonds half made, tried to climb from 16 of them to saddles, and drove the bonds from 10 other starts, and found 10 paths, repeats included. The choices were of these sorts: with only Cl drawn to Si; with Cl drawn to Si and Cl to C; with Cl drawn to Si and Cl to Si. One of the lowest paths was then tried in DFT. Each saddle has a negative curvature in DFT, and was followed down on both sides. A lower path, or another reaction altogether, may exist. Any barrier between the gas and the path's start wasn't searched for in DFT. Beside those counts, a second search from 38 new starts, with another learned potential, offered DFT no further path. The lowest product was sought from poses of the whole gas, and then by 642 relaxations in another learned potential, with the fragments set down at random sites or as in like cases' products. DFT relaxed 4 of the forms that those searches gave. The times that are listed leave out those searches' runs on the potentials.", "zero_point_terms": "They are harmonic, from the vibrations of 4 atoms at and around the reacting bonds, with all the others held.", "warnings": "The optimiser's points go through the program's interface for dynamics, which can warn of a trajectory's energy whenever the search jumps to an unrelated structure. A real change of electronic state at a given structure shows against its single point, and is then listed as a doubt."}, "known_errors": ["This sort of step hasn't been checked against measurements. Where 17 saddles from the same search were set against experiments, mostly for small molecules on silicon and metals, r²SCAN+rVV10's energy from the gas was off by 0.38 eV on average (70% of their mean size), and too low in 16.", "In a random 44 steps with a whole barrier, a harder search from another seed moved that by a mean 0.04 eV (3%), and lowered no highest saddle by over 0.05 eV, but in two it found only a barrier 0.3 or 0.5 eV (5 or 48%) higher. Of eight with a partial or stray path, it lowered one by 1.05 eV (75% of those barriers' mean). Of 11 with no barrier, it gave a saddle in one. ", "Energies are electronic ones, extrapolated to no smearing, with no zero-point, thermal or entropy terms and no spin–orbit coupling. They hold for this slab and coverage, and the slab's size wasn't varied for this case.", "The usual search tries only some starts, at nearby pairs of sites, so for a dissociation it can miss a much easier route, such as an attack from another side or by a farther atom."], "doubts": ["Some of these results are doubtful; see the notes after them."], "reacting_bonds": {"mechanism_searched": "One Cl–Cl bond parts. The halves were drawn towards open atoms of the surface, but are free to end anywhere, or to part further.", "site_and_mechanism": "with only Cl drawn to Si", "bonds_to_break": ["Cl113–Cl114"], "pairs_that_the_search_drew_together": ["Si97–Cl113"]}, "outcome": "One saddle was found on the path. The lowest product found is another form of 2 Cl (each on 1 Si), which leaves two unpaired electrons on the surface.", "values": [{"quantity": "barrier", "definition": "The energy of the saddle less that of the path's start.", "eV": {"r²SCAN+rVV10": 0.01, "HSE06-D3(BJ)": 0.06, "rev-vdW-DF2": 0.0, "RPBE": 0.05}, "agreement": "The slab's 3 methods with dispersion span 0.06 eV.", "zero_point_term_to_add_eV": {"r²SCAN+rVV10": -0.01}}, {"quantity": "saddle's energy from the gas", "definition": "The energy of the saddle less that of the reactants apart. It's negative where the saddle lies below the gas's level.", "eV": {"r²SCAN+rVV10": -0.7, "HSE06-D3(BJ)": -0.54, "rev-vdW-DF2": -0.71, "RPBE": -0.13}, "agreement": "The slab's 3 methods with dispersion agree on the sign, and span 0.17 eV, or 24% of r²SCAN+rVV10's value. RPBE, without dispersion, has the same sign as r²SCAN+rVV10.", "zero_point_term_to_add_eV": {"r²SCAN+rVV10": 0.01}}, {"quantity": "reverse barrier", "definition": "The energy of the saddle less that of the path's end.", "eV": {"r²SCAN+rVV10": 3.71, "HSE06-D3(BJ)": 3.73, "rev-vdW-DF2": 3.13, "RPBE": 3.03}, "agreement": "The slab's 3 methods with dispersion span 0.60 eV, or 16% of r²SCAN+rVV10's value.", "zero_point_term_to_add_eV": {"r²SCAN+rVV10": -0.03}}, {"quantity": "adsorption energy", "definition": "The energy of the path's start less that of the reactants apart. It's negative where the gas binds, before any of its bonds parts. In that state it already has a chemical bond to the surface (Si97–Cl113 at 2.22 Å). Only places near the reacting sites were searched.", "eV": {"r²SCAN+rVV10": -0.71, "HSE06-D3(BJ)": -0.6, "rev-vdW-DF2": -0.71, "RPBE": -0.18}, "agreement": "The slab's 3 methods with dispersion agree on the sign, and span 0.11 eV, or 15% of r²SCAN+rVV10's value. RPBE, without dispersion, has the same sign as r²SCAN+rVV10.", "zero_point_term_to_add_eV": {"r²SCAN+rVV10": 0.02}}, {"quantity": "reaction energy", "definition": "The energy of the path's end less that of the reactants apart. It's negative where the step releases energy. The product is the minimum in which this path ends, and may not be the lowest.", "eV": {"r²SCAN+rVV10": -4.42, "HSE06-D3(BJ)": -4.27, "rev-vdW-DF2": -3.84, "RPBE": -3.16}, "agreement": "The slab's 3 methods with dispersion agree on the sign, and span 0.58 eV, or 13% of r²SCAN+rVV10's value. RPBE, without dispersion, has the same sign as r²SCAN+rVV10.", "zero_point_term_to_add_eV": {"r²SCAN+rVV10": 0.04}}, {"quantity": "reaction energy to the lowest product found", "definition": "The energy of the same bond's splitting, to the lowest product of a separate search over sites and conformers, which a learned potential proposed and DFT relaxed. No path to that product was calculated. This case's series take this value. In it Cl113 is bonded to Si97; Cl114 is bonded to Si99.", "eV": {"r²SCAN+rVV10": -4.94, "HSE06-D3(BJ)": -4.78, "rev-vdW-DF2": -4.33, "RPBE": -3.67}, "agreement": "The slab's 3 methods with dispersion agree on the sign, and span 0.61 eV, or 12% of r²SCAN+rVV10's value. RPBE, without dispersion, has the same sign as r²SCAN+rVV10."}], "rate_constants": {"about": "log₁₀ of rates in s⁻¹ over one saddle at one site, by harmonic transition-state theory. Each takes its method's energies, and r²SCAN+rVV10's quantum vibrations of the atoms that the zero-point terms cover, with those under 50 cm⁻¹ raised to that. The spread is that of the methods with dispersion. It isn't the whole error, since tunnelling, other paths, anharmonic motion and the other atoms' entropy are left out. None is given where a barrier is too low for the theory, or from a molecule that the method binds by under 3kT. They haven't been checked against measurements, and aren't rates of growth or etching.", "tables": [{"of": "From the path's start over the saddle. The molecule can desorb instead, so this doesn't rank gases by how readily they react.", "rates": [{"celsius": 25, "log10_per_second": {"r²SCAN+rVV10": null, "HSE06-D3(BJ)": 11.6, "rev-vdW-DF2": null, "RPBE": 11.7}}, {"celsius": 250, "log10_per_second": {"r²SCAN+rVV10": null, "HSE06-D3(BJ)": 11.9, "rev-vdW-DF2": null, "RPBE": 12.0}}, {"celsius": 600, "log10_per_second": {"r²SCAN+rVV10": null, "HSE06-D3(BJ)": 12.1, "rev-vdW-DF2": null, "RPBE": null}}]}, {"of": "Backwards from the path's end over the saddle.", "rates": [{"celsius": 25, "log10_per_second": {"r²SCAN+rVV10": -49.4, "HSE06-D3(BJ)": -49.6, "rev-vdW-DF2": -39.5, "RPBE": -37.8}, "spread_in_decades": 10.1}, {"celsius": 250, "log10_per_second": {"r²SCAN+rVV10": -22.4, "HSE06-D3(BJ)": -22.6, "rev-vdW-DF2": -16.8, "RPBE": -15.8}, "spread_in_decades": 5.8}, {"celsius": 600, "log10_per_second": {"r²SCAN+rVV10": -8.1, "HSE06-D3(BJ)": -8.2, "rev-vdW-DF2": -4.7, "RPBE": -4.2}, "spread_in_decades": 3.5}]}]}, "notes": ["In the potential, 10 of the 10 paths that were found reached the product with no saddle.", "rev-vdW-DF2's values are less sure, since the program warned of the path's end (changed order)."], "states": {"about": "All of these are r²SCAN+rVV10's, unless a key names another method. An atom's number is its place in the cell, and a bonded neighbour is any atom within about 1.3 times the sum of the covalent radii, which at a saddle can be a mere contact. Energies count from the surface before the step, with any arriving gas far away. An imaginary wavenumber is from DFT's curvature along a direction that the optimiser's model gave, so its size is a lower limit. Atoms' moments are Hirshfeld's. A slab's gap and edges are those of the whole thin slab at its k-points, surface states and underside included, so they aren't the material's own. Those points omit Γ, so they can overstate even the slab's gap, and serve only to compare states. Where a molecule has no bound empty level, its LUMO is a state of its box. The dipole is the whole cell's, and is positive where its positive end is on top.", "in_order": [{"state": "the surface before the step", "is": "a minimum", "bonded_neighbours_Å": {"Si97": "C105 1.76, C112 1.77, C95 1.85"}, "bader_charges_e": {"Si97": 2.76}, "gap_eV": {"r²SCAN+rVV10": 1.4, "HSE06-D3(BJ)": 1.97}, "band_edges_from_the_vacuum_eV": {"r²SCAN+rVV10": {"highest_filled": -5.71, "lowest_empty": -4.3}, "HSE06-D3(BJ)": {"highest_filled": -6.03, "lowest_empty": -4.05}}, "dipole_e_Å": 0.0}, {"state": "the arriving gas", "is": "a molecule of Cl₂", "lengths_Å": {"Cl113–Cl114": 1.99}, "bonded_neighbours_Å": {"Cl113": "Cl114 1.99", "Cl114": "Cl113 1.99"}, "bader_charges_e": {"Cl113": 0.0, "Cl114": 0.0}, "homo_lumo_gap_eV": {"r²SCAN+rVV10": 3.47, "HSE06-D3(BJ)": 4.75}}, {"state": "the path's start", "is": "a minimum", "energy_eV": -0.71, "lengths_Å": {"Cl113–Cl114": 2.18, "Si97–Cl113": 2.22}, "bonded_neighbours_Å": {"Si97": "C105 1.77, C112 1.81, C95 1.87, Cl113 2.22", "Cl113": "Cl114 2.18, Si97 2.22", "Cl114": "Cl113 2.18"}, "bader_charges_e": {"Si97": 2.89, "Cl113": -0.23, "Cl114": -0.15, "sum over the atoms from the gas": -0.38}, "gap_eV": {"r²SCAN+rVV10": 0.74, "HSE06-D3(BJ)": 1.33}, "dipole_e_Å": -0.09}, {"state": "the saddle", "is": "a saddle", "energy_eV": -0.7, "lengths_Å": {"Cl113–Cl114": 2.19, "Si97–Cl113": 2.2}, "imaginary_wavenumber_per_cm": 42, "bonded_neighbours_Å": {"Si97": "C105 1.78, C112 1.81, C95 1.87, Cl113 2.20", "Cl113": "Cl114 2.19, Si97 2.20", "Cl114": "Cl113 2.19"}, "bader_charges_e": {"Si97": 2.9, "Cl113": -0.26, "Cl114": -0.14, "sum over the atoms from the gas": -0.39}, "gap_eV": {"r²SCAN+rVV10": 0.34, "HSE06-D3(BJ)": 0.76}, "dipole_e_Å": -0.04}, {"state": "the path's end", "is": "a minimum", "energy_eV": -4.42, "lengths_Å": {"Cl113–Cl114": 3.41, "Si97–Cl113": 2.05}, "bonded_neighbours_Å": {"Si97": "C112 1.81, C105 1.84, C95 1.93, Cl113 2.05", "Cl113": "Si97 2.05", "Cl114": "Si101 2.04"}, "bader_charges_e": {"Si97": 2.95, "Cl113": -0.79, "Cl114": -0.77, "sum over the atoms from the gas": -1.56}, "moments_muB": {"cell": 2.0, "C105": 0.61, "C109": 0.55}, "gap_eV": {"r²SCAN+rVV10": 0.58, "HSE06-D3(BJ)": 1.13}, "dipole_e_Å": -0.16, "other_bonds_since_the_reactants": "Si101–Cl114 formed"}]}, "structures": {"about": "Positions in Å of the reacting groups and the atoms that hold them, with the vacuum along +z. The minima and saddles are r²SCAN+rVV10's. The slab is periodic in its plane, so two bonded atoms may be printed a cell apart.", "the path's start": "C95 6.23 10.70 13.76; Si97 5.22 9.96 15.14; Si101 6.90 7.45 15.02; C105 5.32 8.19 15.26; C112 3.60 10.77 15.16; Cl113 5.14 10.62 17.26; Cl114 6.90 10.29 18.50", "the saddle": "C95 6.23 10.70 13.76; Si97 5.22 9.96 15.15; Si101 6.90 7.45 15.03; C105 5.32 8.19 15.25; C112 3.60 10.77 15.16; Cl113 5.40 10.59 17.26; Cl114 7.19 9.82 18.25", "the path's end": "C95 6.21 10.68 13.78; Si97 5.25 10.09 15.35; Si101 7.09 7.52 15.30; C105 5.42 8.26 15.14; C112 3.57 10.74 15.18; Cl113 6.08 10.64 17.15; Cl114 7.95 7.79 17.13"}, "notes_on_the_results": {"doubts": ["A lower electronic state turned up at the path's end, and was relaxed there. The path itself was followed in a higher one.", "The total spin changes between the saddle and the path's end. The crossing between the spin states wasn't calculated, and may lie higher or slow the step.", "At the saddle none of the step's own bonds is clearly forming or breaking: each is either well beyond a bond's length or little changed by the unstable mode, in which Cl114 moves most. So it's either a very loose saddle or that of another motion on the way, such as a group's turning. Values that rest on it are this path's, and a better path may lie lower."]}, "run_times": ["search for the step's paths with the learned potential PET-MAD and D3(BJ) (114 atoms): 802 s on 16 vCPUs (AMD EPYC).", "starts for a second search with the learned potential PET-MAD and D3(BJ) (114 atoms): 256 s on 8 vCPUs (AMD EPYC).", "searches for saddles and their ends with a learned potential, and not DFT (114 atoms): 15 s on one shared H100.", "r²SCAN+rVV10 relaxation, with the learned potential PET-MAD choosing the steps, 9 runs (112 to 114 atoms): 44 to 816 s each on 16 vCPUs (AMD EPYC, AMD EPYC 9755, Intel Xeon 6975P-C, Intel Xeon Platinum 8488C).", "r²SCAN+rVV10 single point, with a search for lower electronic states, 12 runs (112 to 114 atoms): 90 to 2,009 s each on 16 vCPUs (AMD EPYC, AMD EPYC 9755, Intel Xeon, Intel Xeon 6975P-C, Intel Xeon Platinum 8259CL).", "r²SCAN+rVV10 relaxation of a molecule in the DFT code, with the learned potential PET-MAD choosing the steps (2 atoms): 10 s on 8 vCPUs (AMD EPYC).", "r²SCAN+rVV10 single point of a molecule in the DFT code, with a search for lower electronic states (2 atoms): 13 s on 8 vCPUs (AMD EPYC).", "r²SCAN+rVV10 search for saddles and their ends in the DFT code, with the learned potential PET-MAD choosing the steps (114 atoms): 756 s on 16 vCPUs (Intel Xeon).", "rev-vdW-DF2 single point, with a search for lower electronic states, 2 runs (112 to 114 atoms): 63 to 201 s each on 16 vCPUs (AMD EPYC 9755, Intel Xeon).", "RPBE single point, with a search for lower electronic states, 2 runs (112 to 114 atoms): 55 to 160 s each on 16 vCPUs (AMD EPYC, AMD EPYC 9755).", "HSE06-D3(BJ) single point, with a search for lower electronic states, 2 runs (112 to 114 atoms): 17 to 19 s each on one H100.", "rev-vdW-DF2 single point of a molecule in the DFT code, with a search for lower electronic states (2 atoms): 9 s on 8 vCPUs (AMD EPYC).", "RPBE single point of a molecule in the DFT code, with a search for lower electronic states (2 atoms): 5 s on 8 vCPUs (AMD EPYC).", "HSE06-D3(BJ) single point of a molecule in the DFT code, with a search for lower electronic states (2 atoms): 9 s on 8 vCPUs (AMD EPYC).", "rev-vdW-DF2 single points on 3 structures in the DFT code, with a search for lower electronic states (114 atoms): 597 s on 16 vCPUs (Intel Xeon 6975P-C).", "RPBE single points on 3 structures in the DFT code, with a search for lower electronic states (114 atoms): 357 s on 16 vCPUs (Intel Xeon).", "HSE06-D3(BJ) single points on 3 structures in the DFT code, with a search for lower electronic states (114 atoms): 116 s on one H100.", "r²SCAN+rVV10 force constants by finite differences in the DFT code, 4 runs (112 to 114 atoms): 184 to 882 s each on 16 vCPUs (AMD EPYC 9755).", "r²SCAN+rVV10 force constants by finite differences in the DFT code (2 atoms): 23 s on 8 vCPUs (AMD EPYC)."]}